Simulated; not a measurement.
{"formula": "RuSbTe", "space_group": "Pmn2_1", "property": "electric field gradients and quadrupole couplings", "method": {"name": "r²SCAN", "program": "dft", "known_error": "In our tests on 74 crystals, 83 quadrupole couplings of various elements lay typically 10% from the measured ones, and within 25% four times in five, though small ones can be far off."}, "notes": ["The gradients are for atoms at rest. Vzz is the tensor's principal value of largest size. A coupling is the size of eQVzz/h, for the isotope's tabulated quadrupole moment Q (Stone, IAEA, INDC(NDS)-0833, 2021).", "Spin–orbit coupling is left out, which can move the gradients at and beside Sb and Te. In our tests it moved some heavy elements' by next to nothing, and Bi's in Bi₂Se₃ by over half."], "caution": "Some of these results are doubtful; see the notes after them.", "structure": {"cell": {"a": 3.676, "b": 5.626, "c": 6.557}, "sites": [["Ru", "2a", 0, 0.2448, 0], ["Sb", "2a", 0, 0.4564, 0.3541], ["Te", "2a", 0, 0.0531, 0.6325]], "relaxed_in": "r²SCAN", "starting_structure": "a calculated one from the Open Quantum Materials Database"}, "values": {"sites": {"Ru": {"Vzz_1e21_V_per_m2": 7.65, "asymmetry": 0.65, "isotope": "101Ru", "quadrupole_coupling_size_MHz": 85.1, "highest_NQR_line_MHz": 23.9}, "Sb": {"Vzz_1e21_V_per_m2": -29.5, "asymmetry": 0.72, "Vzz_axis": "at 13° to its shortest bond (to Ru)", "isotope": "121Sb", "quadrupole_coupling_size_MHz": 387, "highest_NQR_line_MHz": 107}, "Te": {"Vzz_1e21_V_per_m2": -12.3, "asymmetry": 0.01}}}, "ground_state": {"method": "r²SCAN", "program": "dft", "energy_above_hull_meV_per_atom": 94, "magnetic_order": "none"}, "notes_on_the_results": {"notes": ["By Löwdin's projections, Sb's p orbital along the axis of Vzz holds 1.21 electrons, and the two across it 0.99 each on average. These counts move charge from anions to cations, so they compare only between sites with like neighbours, and to about 0.03 electron. In our tests such counts followed large changes of a gradient, but not always those of about 10%.", "At Ru and Te, a coarser mesh of k-points may change the gradient by up to a quarter, or by 0.04 × 10²¹ V/m² where it is small.", "The remaining notes are on the crystal's structure and ground state.", "The crystal lies 94 meV per atom above another structure of this formula, one from our own calculations in space group P2_1/c.", "Another structure of this formula, one from the Materials Project in space group P2_1/c, lies 76 meV per atom below the crystal."]}, "run_times": {"this_property": ["r²SCAN single point with electric field gradients (6 atoms, 2,880 k-points): 36 s on 16 vCPUs (Intel Xeon).", "r²SCAN single point with electric field gradients (6 atoms, 1,344 k-points): 86 s on 4 vCPUs (Intel Xeon).", "r²SCAN single point (6 atoms, 660 k-points): 56 s on 4 vCPUs (Intel Xeon).", "Together these used 19 vCPU-minutes."]}}